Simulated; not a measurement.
{"formula": "BaCaS2", "space_group": "R-3m", "property": "Bader charges", "method": {"name": "r²SCAN+rVV10, with Bader's analysis of the density", "program": "our DFT code", "known_error": "In our tests on over 100 crystals, our DFT code's and VASP's mean charges of an element differed by 0.01 e in the median, and by about 0.3 e at most, in perchlorates, where our DFT code's match a calculation with all the electrons."}, "notes": ["A Bader charge is not an oxidation state: in a salt it's usually smaller, and in an alloy it also counts how the atoms share the space.", "Our own script averages the atoms' charges, and gives any maximum of the density on a bond between two like atoms of a non-metal or metalloid to those atoms.", "The remaining notes are on the crystal's structure and ground state.", "The gap in r²SCAN+rVV10 is typically 20 to 30% too narrow, by our tests."], "structure": {"cell": {"a": 4.254, "c": 21.043}, "sites": [["Ba", "3a", 0, 0, 0], ["Ca", "3b", 0, 0, 0.5], ["S", "6c", 0, 0, 0.2408]], "relaxed_in": "r²SCAN+rVV10", "starting_structure": "a calculated one from the Alexandria database"}, "values": {"mean_charges_e": {"Ba": 1.44, "Ca": 1.54, "S": -1.49}, "mean_basin_volumes_Å3": {"Ba": 26.4, "Ca": 14.0, "S": 34.8}}, "ground_state": {"method": "r²SCAN+rVV10", "program": "our DFT code", "energy_above_hull_meV_per_atom": 50, "magnetic_order": "none"}, "run_times": {"this_property": ["Our DFT code, r²SCAN+rVV10 single point with Bader charges (4 atoms, 392 k-points): 10 s on 4 vCPUs (AMD EPYC)."]}}